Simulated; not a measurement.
{"series": "Binding of NH₃, to give Ni(II) with n × ammonia, at a net charge of +2", "what_changes": "the number of ligands, n", "about": "These values are gathered from the members' own records, and the series may have further members that aren't given here. A pair of members is compared in the methods that have both. The methods disagree on it if two put it in opposite orders, each by more than any stated margin, and it's otherwise too close to tell if one is within that margin. Signs are counted likewise. A percentage is null where the mean size is within the margin. Agreement between methods doesn't show that they're right.", "quantities": [{"quantity": "log₁₀ K of binding, with 12 outer waters", "methods_and_checks": ["Single points in def2-TZVPD and SMD water, with any CCSD(T) in a local approximation (DLPNO) and near its basis limit, on B3LYP-D4's structures and vibrations of the lowest forms that a learned potential proposed, at 25 °C. Any CCSD(T) has ωB97M-V's outer waters. All methods share their arrangements, which scatter by about 6 kJ/mol a solute, so small differences between members may be chance. Against 553 binding constants that were measured, or follow from measured constants, ωB97M-V's values with 12 outer waters were 2.5 powers of ten off on average (50% of their mean size), with a mean error of +1.8. The other methods' average misses were: PBE0-D3(BJ) 3.3, r²SCAN-D4 2.9, CCSD(T) 2.5 (on 131). Between like-charged cases that differ only in the ion or the ligand, the 2741 changes were off by 67% of their measured mean size, and 92% of the 1754 of a power of ten or more had the right sign. Within one oxidation state, the 2708 changes were off by 67% of their measured mean size, and 92% of the 1736 of a power of ten or more had the right sign. The check of ωB97M-V, whose marks were 2 powers of ten, 50% and 85%, was missed."], "members": [{"member": "n = 1", "note": "[Ni(H₂O)₆]²⁺ + NH₃ ⇌ [Ni(NH₃)(H₂O)₅]²⁺ + H₂O.", "ωB97M-V": 5.3, "PBE0-D3(BJ)": 6.1, "r²SCAN-D4": 5.3}, {"member": "n = 2", "note": "[Ni(NH₃)(H₂O)₅]²⁺ + NH₃ ⇌ [Ni(NH₃)₂(H₂O)₄]²⁺ + H₂O.", "ωB97M-V": 5.1, "PBE0-D3(BJ)": 4.5, "r²SCAN-D4": 4.3}, {"member": "n = 3", "note": "[Ni(NH₃)₂(H₂O)₄]²⁺ + NH₃ ⇌ [Ni(NH₃)₃(H₂O)₃]²⁺ + H₂O.", "ωB97M-V": 2.8, "PBE0-D3(BJ)": 3.4, "r²SCAN-D4": 3.5}, {"member": "n = 4", "note": "[Ni(NH₃)₃(H₂O)₃]²⁺ + NH₃ ⇌ [Ni(NH₃)₄(H₂O)₂]²⁺ + H₂O.", "ωB97M-V": 2.7, "PBE0-D3(BJ)": 2.1, "r²SCAN-D4": 1.3}, {"member": "n = 5", "note": "[Ni(NH₃)₄(H₂O)₂]²⁺ + NH₃ ⇌ [Ni(NH₃)₅(H₂O)]²⁺ + H₂O.", "ωB97M-V": 3.8, "PBE0-D3(BJ)": 4.4, "r²SCAN-D4": 4.4}, {"member": "n = 6", "note": "[Ni(NH₃)₅(H₂O)]²⁺ + NH₃ ⇌ [Ni(NH₃)₆]²⁺ + H₂O.", "ωB97M-V": 1.0, "PBE0-D3(BJ)": -0.7, "r²SCAN-D4": -1.4}], "agreement": {"margin": 0.5, "all methods": {"on_each_member's_sign": {"agree": 5, "disagree": 1}, "on_each_pair's_order": {"agree": 12, "disagree": 0, "too_close_to_tell": 3}}, "PBE0-D3(BJ) against ωB97M-V": {"on_each_member's_sign": {"agree": 5, "disagree": 1}, "on_each_pair's_order": {"agree": 12, "disagree": 0, "too_close_to_tell": 3}, "mean_difference": -0.15, "mean_absolute_difference_as_percent_of_the_mean_size": 23.7, "mean_absolute_difference_in_changes_between_members_as_percent_of_their_mean_size": 58.2}, "r²SCAN-D4 against ωB97M-V": {"on_each_member's_sign": {"agree": 5, "disagree": 1}, "on_each_pair's_order": {"agree": 12, "disagree": 0, "too_close_to_tell": 3}, "mean_difference": -0.55, "mean_absolute_difference_as_percent_of_the_mean_size": 28.5, "mean_absolute_difference_in_changes_between_members_as_percent_of_their_mean_size": 75.1}}}, {"quantity": "log₁₀ K of binding, with no outer waters", "methods_and_checks": ["Single points in def2-TZVPD and SMD water, with any CCSD(T) in a local approximation (DLPNO) and near its basis limit, on B3LYP-D4's structures and vibrations of the lowest forms that a learned potential proposed, at 25 °C. Each species' form was chosen by ωB97M-V, allowing for outer waters, and so needn't be its lowest without them, or in another method. Against 553 binding constants that were measured, or follow from measured constants, ωB97M-V's values with no outer waters were 9.3 powers of ten off on average (185% of their mean size), with a mean error of +9.3. The other methods' average misses were: PBE0-D3(BJ) 10.0, r²SCAN-D4 10.1, LC-ωPBE-D3(BJ) 10.4, CCSD(T) 9.1 (on 188). Between like-charged cases that differ only in the ion or the ligand, the 2741 changes were off by 121% of their measured mean size, and 93% of the 1754 of a power of ten or more had the right sign. Within one oxidation state, the 2708 changes were off by 120% of their measured mean size, and 93% of the 1736 of a power of ten or more had the right sign. The check of ωB97M-V, whose marks were 2 powers of ten, 50% and 85%, was missed."], "members": [{"member": "n = 1", "note": "[Ni(H₂O)₆]²⁺ + NH₃ ⇌ [Ni(NH₃)(H₂O)₅]²⁺ + H₂O.", "ωB97M-V": 6.7, "PBE0-D3(BJ)": 7.5, "r²SCAN-D4": 7.0, "LC-ωPBE-D3(BJ)": 7.9}, {"member": "n = 2", "note": "[Ni(NH₃)(H₂O)₅]²⁺ + NH₃ ⇌ [Ni(NH₃)₂(H₂O)₄]²⁺ + H₂O.", "ωB97M-V": 5.0, "PBE0-D3(BJ)": 5.8, "r²SCAN-D4": 5.4, "LC-ωPBE-D3(BJ)": 6.2}, {"member": "n = 3", "note": "[Ni(NH₃)₂(H₂O)₄]²⁺ + NH₃ ⇌ [Ni(NH₃)₃(H₂O)₃]²⁺ + H₂O.", "ωB97M-V": 4.0, "PBE0-D3(BJ)": 4.8, "r²SCAN-D4": 4.3, "LC-ωPBE-D3(BJ)": 5.1}, {"member": "n = 4", "note": "[Ni(NH₃)₃(H₂O)₃]²⁺ + NH₃ ⇌ [Ni(NH₃)₄(H₂O)₂]²⁺ + H₂O.", "ωB97M-V": 3.8, "PBE0-D3(BJ)": 4.4, "r²SCAN-D4": 3.9, "LC-ωPBE-D3(BJ)": 4.7}, {"member": "n = 5", "note": "[Ni(NH₃)₄(H₂O)₂]²⁺ + NH₃ ⇌ [Ni(NH₃)₅(H₂O)]²⁺ + H₂O.", "ωB97M-V": 3.3, "PBE0-D3(BJ)": 3.7, "r²SCAN-D4": 3.5, "LC-ωPBE-D3(BJ)": 3.9}, {"member": "n = 6", "note": "[Ni(NH₃)₅(H₂O)]²⁺ + NH₃ ⇌ [Ni(NH₃)₆]²⁺ + H₂O.", "ωB97M-V": 1.8, "PBE0-D3(BJ)": 2.3, "r²SCAN-D4": 2.0, "LC-ωPBE-D3(BJ)": 2.5}], "agreement": {"margin": 0.5, "all methods": {"on_each_member's_sign": {"agree": 6, "disagree": 0}, "on_each_pair's_order": {"agree": 13, "disagree": 0, "too_close_to_tell": 2}}, "PBE0-D3(BJ) against ωB97M-V": {"on_each_member's_sign": {"agree": 6, "disagree": 0}, "on_each_pair's_order": {"agree": 13, "disagree": 0, "too_close_to_tell": 2}, "mean_difference": 0.65, "mean_absolute_difference_as_percent_of_the_mean_size": 15.9, "mean_absolute_difference_in_changes_between_members_as_percent_of_their_mean_size": 10.4}, "r²SCAN-D4 against ωB97M-V": {"on_each_member's_sign": {"agree": 6, "disagree": 0}, "on_each_pair's_order": {"agree": 13, "disagree": 0, "too_close_to_tell": 2}, "mean_difference": 0.25, "mean_absolute_difference_as_percent_of_the_mean_size": 6.1, "mean_absolute_difference_in_changes_between_members_as_percent_of_their_mean_size": 6.4}, "LC-ωPBE-D3(BJ) against ωB97M-V": {"on_each_member's_sign": {"agree": 6, "disagree": 0}, "on_each_pair's_order": {"agree": 13, "disagree": 0, "too_close_to_tell": 2}, "mean_difference": 0.95, "mean_absolute_difference_as_percent_of_the_mean_size": 23.2, "mean_absolute_difference_in_changes_between_members_as_percent_of_their_mean_size": 15.8}}}, {"quantity": "the product's shortest bond from the centre to that ligand, in Å", "methods_and_checks": ["B3LYP-D4 in C-PCM water, with no outer waters. Each species' form was chosen by ωB97M-V, allowing for outer waters, and so needn't be its lowest without them, or in another method."], "members": [{"member": "n = 1", "note": "In [Ni(NH₃)(H₂O)₅]²⁺.", "B3LYP-D4": 2.062}, {"member": "n = 2", "note": "In [Ni(NH₃)₂(H₂O)₄]²⁺.", "B3LYP-D4": 2.076}, {"member": "n = 3", "note": "In [Ni(NH₃)₃(H₂O)₃]²⁺.", "B3LYP-D4": 2.091}, {"member": "n = 4", "note": "In [Ni(NH₃)₄(H₂O)₂]²⁺.", "B3LYP-D4": 2.108}, {"member": "n = 5", "note": "In [Ni(NH₃)₅(H₂O)]²⁺.", "B3LYP-D4": 2.125}, {"member": "n = 6", "note": "In [Ni(NH₃)₆]²⁺.", "B3LYP-D4": 2.158}]}]}